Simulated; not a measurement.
{"formula": "ScAu2Ge", "space_group": "Cmcm", "property": "plasma frequency and Fermi velocity", "method": {"name": "r²SCAN", "program": "The DFT code and BoltzTraP2 26.3.1", "known_error": "In our tests on 28 metals, its plasma frequencies missed the measured ones by 13% in the median and were mostly too high, most of all in the magnets Fe and FeSn, at 1.7 and 2.6 times the measured."}, "notes": ["BoltzTraP2 interpolated the bands from 1098 irreducible k-points. The sums over the Fermi surface are at 300 K, without spin–orbit coupling. The plasma frequency is Drude's, unscreened. All electrons are taken to have one mean free path λ, which isn't calculated. Correlations that make electrons heavier are left out."], "structure": {"cell": {"a": 4.006, "b": 10.33, "c": 7.104}, "sites": [["Sc", "4c", 0, 0.0606, 0.25], ["Au", "8f", 0, 0.372, 0.0477], ["Ge", "4c", 0, 0.7753, 0.25]], "relaxed_in": "r²SCAN", "starting_structure": "a calculated one from the Alexandria database"}, "values": {"plasma_frequency_eV": 3.66, "rms_fermi_velocity_1e5_m_per_s": 5.08, "resistivity_times_mean_free_path_1e-16_ohm_m2": 19.8, "lowest_plasma_frequency_eV": 2.85, "highest_plasma_frequency_eV": 4.72, "resistivity_times_mean_free_path_along_best_axis_1e-16_ohm_m2": 12.9, "resistivity_times_mean_free_path_along_worst_axis_1e-16_ohm_m2": 29.7}, "ground_state": {"method": "r²SCAN", "program": "dft", "energy_above_hull_meV_per_atom": 108, "magnetic_order": "none"}, "notes_on_the_results": {"notes": ["The plasma frequency is 4.72 eV along a, 3.11 along c and 2.85 along b, with a root mean square of 3.66. On their own k-mesh, these sums have 0.36 states per eV and atom at the Fermi level.", "The resistivity times λ is 12.9 × 10⁻¹⁶ Ω m² along a, 25.1 along c and 29.7 along b, with a harmonic mean of 19.8.", "The remaining notes are on the crystal's structure and ground state.", "The crystal's relaxation began in space group P2_1/m with 8 atoms in the primitive cell, and ended within 0.03 Å of the higher symmetry of space group Cmcm."]}, "run_times": {"this_property": ["r²SCAN single point with band energies, 5 runs (8 atoms, 288 k-points): from 10 s (bands at 320 k-points) to 34 s (bands at 1,098 k-points) on 16 vCPUs, summing to 1.9 min.", "BoltzTraP2, band interpolation and Boltzmann transport, 3 runs (8 atoms, 4 bands): from 7 s (160 irreducible k-points) to 10 s (1,098 irreducible k-points) on 4 vCPUs (AMD EPYC), summing to 24 s.", "Together these used 32 vCPU-minutes."]}}